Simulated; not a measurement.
{"material": "amorphous SiO₂/largely crystalline HfO₂ with an oxide layer of 75% Ba and 25% Lu", "family": "dipole layers between amorphous silica and largely crystalline hafnia", "design": {"dopant": "Ba", "codopant": "Lu", "share": 25}, "added_cations_1e14_per_cm2": {"Ba": 5.44, "Lu": 1.81}, "method": "Learned potentials made this structure. NEP89 quenched the two films, and PET-MAD relaxed them, and then, with every mass set to 25 u, melted the middle of the stack at 5000 K, held it at 3200 K for 4.5 ps, cooled it to 1400 K in 9 ps and then to 100 K, and relaxed it. r²SCAN at 500 eV (PAW, Γ point, dipole correction) then relaxed it for up to 12 steps, towards 0.12 eV/Å. Atoms tagged 0 stayed where the potentials put them, and those tagged 2 moved as one body. The undoped stacks' and crystalline oxides' values were calculated beforehand in the DFT code, with the same PAW files. A threshold shift is the vacuum step of a blank, which is the same stack with a layer of HfO₂, less this stack's.", "check_against_measurements": "This method missed its check: for six elements, differences between mean shifts were 0.32 V off, where 0.25 was allowed and predicting no change gives 0.44. That supports a large change's direction, and not its size. The other quantities are unchecked. No measured shift was compared for Ba. No measured shift was compared for Lu.", "limits": "There is no silicon channel, gate metal or fixed charge, and the layer was put at the interface by hand. The potentials have no explicit long-range electrostatics. PET-MAD's energies favour large dipoles more than r²SCAN's do, so it probably exaggerates differences between layers. The slab's free faces can set its gap. The melt's height is fixed by an assumed volume for each oxide, which the added thickness mostly repeats.", "note": "This is one small glass. Its step scatters from glass to glass by 0.6 to 1.2 V, depending on the layer, so only the mean of many is a prediction. A state's shares are as the DFT code divides it among the atoms, and another division would give other shares.", "zero_of_the_shifts": "The blank only adds HfO₂ to HfO₂, which should shift nothing, yet its vacuum step lies 0.26 ± 0.05 V from that of the stack with no layer, for an unknown cause. So the zero of these shifts is unsure by about that much, and those from the blank were mostly more negative than the measured ones.", "threshold_shift_of_all_cells_V": {"mean": -1.091, "standard_error": 0.083, "cells": 128, "mean_from_the_stack_with_no_layer": -0.827}, "r2SCAN": {"vacuum_step_hafnia_less_silica_eV": 0.954, "slab_gap_eV": 3.073, "highest_filled_state_shares": {"Si": 0.0, "O": 0.95, "Hf": 0.04, "Ba": 0.0, "Lu": 0.0}, "lowest_empty_state_shares": {"Si": 0.21, "O": 0.66, "Hf": 0.0, "Ba": 0.12, "Lu": 0.0}, "threshold_shift_V": -1.915, "largest_force_left_eV_per_angstrom": 0.082, "dopants": {"Ba": {"effective_coordination_number": 5.53, "oxygen_bond_angstrom": 2.715, "share_of_its_oxygens_on_Si": 0.62, "share_of_its_oxygens_on_Hf": 0.38}, "Lu": {"effective_coordination_number": 4.94, "oxygen_bond_angstrom": 2.191, "share_of_its_oxygens_on_Si": 0.33, "share_of_its_oxygens_on_Hf": 0.56}}, "Si_O_Si_bridges": 43, "oxygens_on_one_Si": 10, "O_O_bonds": 0}, "structure_from_the_learned_potentials": {"cell_angstrom": [10.5, 10.5, 29.0], "elements": "Si O Si O O Si Si O Si O O O O Si O Si O O O O Si O Si O O Si Si Si O O O O Si O O Si O O O Si O O O Si O Si O O O O O O O Si Si O O O O O O O Si Si Si O Si O O Si O O Hf Hf Hf Hf Hf O O O Hf Hf O Hf Hf O O O O O O Hf O O O O O O Hf Hf O Hf O O O O O O Hf O O O Hf O Hf O Hf Hf O O O O O Hf O Hf O O O O O Hf Hf O Hf Hf O O O O O O O O Ba O O O Ba Lu O Ba Ba Lu O O O O Ba O Ba", "tags": "11110010100100000000010111100001010100101010001010110011000111111111001122212222211122112112121211111212111212122212112122121212122112212111212211111111111111111", "positions_angstrom": [[6.955, 4.797, 8.855], [2.611, 0.936, 11.535], [9.288, 0.438, 11.1], [9.115, 9.421, 11.654], [0.617, 8.298, 5.528], [5.634, 7.336, 8.208], [4.318, 5.727, 10.132], [6.863, 6.361, 8.658], [7.899, 0.533, 15.124], [8.092, 10.269, 7.604], [0.619, 5.64, 5.664], [4.731, 7.286, 9.605], [3.835, 1.949, 5.038], [0.667, 4.243, 6.494], [4.625, 6.351, 7.382], [8.202, 0.136, 6.01], [4.425, 3.103, 7.279], [7.179, 9.641, 5.198], [0.771, 4.534, 8.092], [8.822, 2.155, 8.238], [4.677, 1.736, 8.117], [5.446, 4.578, 9.547], [8.435, 2.931, 6.871], [1.808, 9.159, 10.104], [9.68, 4.418, 12.008], [3.558, 9.463, 14.169], [4.183, 1.146, 10.956], [1.352, 7.004, 6.124], [7.817, 1.752, 5.887], [5.42, 7.312, 5.036], [9.778, 3.491, 6.171], [9.832, 8.405, 9.382], [3.579, 0.453, 5.68], [0.486, 3.44, 14.584], [2.006, 3.444, 6.061], [2.747, 9.766, 11.27], [9.753, 10.49, 5.529], [1.272, 7.04, 7.757], [2.808, 8.972, 12.661], [5.799, 8.831, 5.602], [4.316, 10.014, 10.727], [2.869, 7.014, 5.575], [9.794, 1.565, 12.067], [7.788, 0.97, 8.652], [6.238, 1.427, 8.441], [0.658, 9.84, 6.026], [8.237, 4.602, 9.858], [2.009, 0.063, 5.471], [0.23, 5.836, 10.101], [0.725, 9.852, 7.634], [5.235, 1.831, 11.939], [7.195, 1.08, 13.66], [3.978, 0.544, 7.258], [3.627, 3.347, 5.883], [8.614, 8.315, 10.497], [10.477, 0.412, 9.906], [5.976, 8.555, 7.195], [4.214, 4.76, 5.284], [7.401, 4.099, 7.394], [7.864, 9.435, 15.189], [7.15, 8.624, 10.045], [3.947, 1.933, 9.567], [9.283, 5.42, 10.847], [1.314, 5.851, 8.896], [5.611, 1.394, 13.508], [2.466, 10.249, 15.0], [0.474, 9.528, 9.191], [8.662, 6.86, 11.278], [4.566, 9.791, 5.12], [4.319, 6.324, 5.78], [7.952, 0.794, 10.239], [2.775, 5.456, 9.502], [6.699, 4.346, 22.432], [9.286, 2.593, 23.531], [4.036, 9.595, 23.523], [3.254, 4.692, 17.845], [9.288, 9.592, 23.528], [8.139, 0.846, 23.956], [5.29, 6.094, 21.948], [2.568, 6.095, 22.143], [1.452, 4.346, 22.434], [4.668, 6.517, 20.009], [4.046, 4.531, 19.77], [10.335, 2.582, 19.822], [9.285, 6.091, 23.53], [5.33, 4.348, 23.907], [1.238, 9.684, 18.276], [1.251, 4.143, 20.294], [0.08, 7.848, 23.897], [6.198, 7.808, 20.208], [6.493, 4.305, 20.33], [1.452, 7.846, 22.427], [1.183, 0.852, 20.291], [8.138, 4.346, 23.958], [4.742, 0.022, 13.656], [0.079, 4.341, 23.904], [4.353, 8.138, 14.593], [8.873, 2.711, 18.196], [2.546, 8.009, 18.092], [2.483, 0.896, 18.691], [3.894, 0.957, 20.136], [6.701, 7.84, 22.428], [3.549, 8.113, 20.122], [2.565, 2.598, 22.147], [1.926, 7.624, 16.307], [3.722, 9.801, 18.134], [3.572, 2.576, 18.137], [0.041, 2.588, 21.948], [5.018, 2.713, 19.819], [7.82, 6.092, 22.137], [0.249, 7.823, 20.041], [5.286, 2.604, 21.947], [6.702, 0.846, 22.429], [2.565, 9.596, 22.135], [10.288, 9.76, 19.702], [5.328, 0.847, 23.896], [7.655, 0.81, 18.487], [5.068, 9.706, 19.776], [8.139, 7.838, 23.956], [8.041, 3.75, 15.248], [7.815, 2.597, 22.142], [2.889, 7.849, 23.954], [6.424, 0.926, 20.235], [4.036, 2.597, 23.533], [9.032, 9.823, 18.127], [1.45, 0.845, 22.429], [1.732, 4.456, 16.655], [2.889, 0.844, 23.954], [0.882, 2.131, 18.016], [0.038, 9.597, 21.943], [5.33, 7.846, 23.9], [6.323, 3.435, 16.219], [7.827, 4.335, 18.819], [2.888, 4.349, 23.964], [4.037, 6.096, 23.533], [0.176, 5.795, 19.712], [5.288, 9.591, 21.94], [6.337, 2.747, 18.245], [9.401, 1.142, 15.035], [9.24, 4.317, 20.287], [0.045, 6.091, 21.95], [9.098, 0.942, 20.066], [0.079, 0.84, 23.902], [7.812, 9.593, 22.146], [0.931, 2.921, 10.609], [6.895, 5.146, 17.259], [9.631, 5.359, 18.01], [4.463, 4.423, 16.211], [5.774, 8.02, 12.081], [9.24, 2.94, 13.679], [5.209, 2.542, 14.535], [0.028, 9.384, 15.889], [2.792, 6.008, 14.611], [10.247, 3.68, 16.635], [4.312, 6.668, 17.968], [1.955, 6.163, 18.78], [4.298, 5.823, 11.708], [6.351, 9.8, 18.273], [6.461, 7.785, 16.679], [7.108, 1.29, 16.355], [2.657, 2.308, 15.31]]}, "structure_after_r2SCAN": {"cell_angstrom": [10.5, 10.5, 29.0], "elements": "Si O Si O O Si Si O Si O O O O Si O Si O O O O Si O Si O O Si Si Si O O O O Si O O Si O O O Si O O O Si O Si O O O O O O O Si Si O O O O O O O Si Si Si O Si O O Si O O Hf Hf Hf Hf Hf O O O Hf Hf O Hf Hf O O O O O O Hf O O O O O O Hf Hf O Hf O O O O O O Hf O O O Hf O Hf O Hf Hf O O O O O Hf O Hf O O O O O Hf Hf O Hf Hf O O O O O O O O Ba O O O Ba Lu O Ba Ba Lu O O O O Ba O Ba", "tags": "11110010100100000000010111100001010100101010001010110011000111111111001122212222211122112112121211111212111212122212112122121212122112212111212211111111111111111", "positions_angstrom": [[6.937, 4.794, 8.848], [2.506, 0.82, 11.439], [9.262, 0.374, 11.074], [9.075, 9.353, 11.595], [0.617, 8.298, 5.528], [5.634, 7.336, 8.208], [4.316, 5.731, 10.127], [6.863, 6.361, 8.658], [7.684, 0.402, 14.969], [8.092, 10.269, 7.604], [0.619, 5.64, 5.664], [4.718, 7.277, 9.588], [3.835, 1.949, 5.038], [0.667, 4.243, 6.494], [4.625, 6.351, 7.382], [8.202, 0.136, 6.01], [4.425, 3.103, 7.279], [7.179, 9.641, 5.198], [0.771, 4.534, 8.092], [8.822, 2.155, 8.238], [4.677, 1.736, 8.117], [5.433, 4.574, 9.524], [8.435, 2.931, 6.871], [1.737, 9.025, 10.034], [9.627, 4.376, 11.963], [3.411, 9.388, 14.082], [4.076, 1.049, 10.879], [1.352, 7.004, 6.124], [7.817, 1.752, 5.887], [5.42, 7.312, 5.036], [9.778, 3.491, 6.171], [9.736, 8.364, 9.294], [3.579, 0.453, 5.68], [0.276, 3.328, 14.474], [2.006, 3.444, 6.061], [2.678, 9.647, 11.189], [9.753, 10.49, 5.529], [1.272, 7.04, 7.757], [2.719, 8.848, 12.566], [5.799, 8.831, 5.602], [4.233, 9.926, 10.629], [2.869, 7.014, 5.575], [9.78, 1.502, 12.024], [7.788, 0.97, 8.652], [6.238, 1.427, 8.441], [0.658, 9.84, 6.026], [8.233, 4.575, 9.813], [2.009, 0.063, 5.471], [0.216, 5.833, 10.099], [0.725, 9.852, 7.634], [5.11, 1.777, 11.834], [7.033, 0.99, 13.492], [3.978, 0.544, 7.258], [3.627, 3.347, 5.883], [8.535, 8.274, 10.434], [10.436, 0.347, 9.874], [5.976, 8.555, 7.195], [4.214, 4.76, 5.284], [7.401, 4.099, 7.394], [7.602, 9.302, 14.956], [7.072, 8.611, 10.0], [3.875, 1.891, 9.517], [9.256, 5.396, 10.815], [1.311, 5.849, 8.905], [5.453, 1.319, 13.398], [2.285, 10.162, 14.86], [0.412, 9.461, 9.163], [8.594, 6.821, 11.212], [4.566, 9.791, 5.12], [4.319, 6.324, 5.78], [7.928, 0.772, 10.23], [2.769, 5.458, 9.496], [6.413, 4.242, 22.269], [9.0, 2.489, 23.368], [3.75, 9.491, 23.36], [3.038, 4.584, 17.71], [9.002, 9.489, 23.365], [7.853, 0.742, 23.793], [5.004, 5.99, 21.784], [2.282, 5.991, 21.98], [1.166, 4.242, 22.271], [4.526, 6.364, 19.816], [3.802, 4.397, 19.616], [10.067, 2.482, 19.671], [8.999, 5.988, 23.367], [5.044, 4.245, 23.744], [0.913, 9.667, 18.085], [0.985, 4.016, 20.131], [-0.207, 7.744, 23.734], [6.01, 7.704, 20.02], [6.222, 4.241, 20.157], [1.166, 7.742, 22.264], [0.905, 0.756, 20.126], [7.852, 4.242, 23.795], [4.586, -0.06, 13.52], [-0.207, 4.237, 23.741], [4.225, 8.088, 14.536], [8.63, 2.619, 18.04], [2.143, 7.896, 18.148], [2.224, 0.807, 18.549], [3.626, 0.859, 19.992], [6.415, 7.737, 22.265], [3.361, 7.925, 20.007], [2.279, 2.494, 21.984], [1.636, 7.557, 16.298], [3.386, 9.642, 18.076], [3.359, 2.447, 17.956], [-0.245, 2.484, 21.785], [4.769, 2.59, 19.662], [7.534, 5.988, 21.974], [0.339, 7.756, 19.831], [5.0, 2.5, 21.784], [6.416, 0.742, 22.266], [2.279, 9.493, 21.972], [10.023, 9.666, 19.55], [5.042, 0.743, 23.732], [7.386, 0.693, 18.343], [4.777, 9.594, 19.638], [7.853, 7.735, 23.793], [7.816, 3.661, 15.117], [7.528, 2.494, 21.979], [2.603, 7.746, 23.791], [6.164, 0.832, 20.076], [3.75, 2.493, 23.37], [8.71, 9.615, 18.029], [1.164, 0.742, 22.266], [1.537, 4.381, 16.474], [2.603, 0.74, 23.791], [0.651, 2.087, 17.862], [-0.248, 9.493, 21.78], [5.044, 7.742, 23.736], [6.096, 3.356, 16.095], [7.59, 4.24, 18.678], [2.602, 4.245, 23.801], [3.751, 5.992, 23.37], [-0.041, 5.679, 19.591], [5.002, 9.488, 21.777], [6.113, 2.646, 18.09], [9.184, 1.006, 14.895], [8.983, 4.219, 20.145], [-0.242, 5.987, 21.787], [8.836, 0.834, 19.884], [-0.207, 0.737, 23.739], [7.526, 9.489, 21.983], [0.892, 2.89, 10.652], [6.651, 5.069, 17.13], [9.408, 5.278, 17.893], [4.248, 4.319, 16.043], [5.764, 7.994, 12.205], [9.036, 2.833, 13.604], [5.024, 2.457, 14.405], [-0.182, 9.275, 15.749], [2.591, 6.0, 14.631], [10.062, 3.604, 16.537], [4.014, 6.534, 17.814], [1.704, 5.948, 18.628], [4.301, 5.806, 11.698], [6.016, 9.752, 18.104], [6.203, 7.722, 16.619], [6.881, 1.146, 16.187], [2.481, 2.232, 15.209]]}, "run_times": ["melt and quench of 2 cells with the learned potential PET-MAD, 64 runs (161 atoms): 1,954 to 5,116 s each on 4 vCPUs (AMD EPYC, Intel Xeon).", "r²SCAN relaxation, 128 runs (161 atoms): 110 to 1,022 s each on 16 vCPUs (AMD EPYC, Intel Xeon).", "HSE06 single point, 4 runs (161 atoms): 421 to 685 s each on 16 vCPUs (AMD EPYC, Intel Xeon)."]}